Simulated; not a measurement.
{"formula": "BaP4O11", "space_group": "P2_1/c", "property": "orbital make-up of the electronic states", "method": {"name": "r²SCAN, with Löwdin's projections of the states", "program": "our DFT code", "known_error": "In our tests on 61 crystals, our DFT code and VASP agreed within 0.05 eV on a centre and 1 point on a share nine times in ten, but another choice of orbitals often changes a share by 10 to 60% of itself, and typically moves a centre by 0.1 eV, or by 0.3 for an early metal's d and 0.7 for a metal's p."}, "notes": ["Our DFT code projects the states on free atoms' orbitals, made orthogonal by Löwdin's method, and our own script averages over energy, so counts and shares are approximate.", "A shell's centre is the mean energy of the middle 80% of its filled states, over all its element's atoms, and its marks are the means around their 10% and 90% points. Its count includes its share of the bonds, so a formally empty shell has one too.", "Energies are from the valence-band top, and states are counted down to −12 eV, or −17 for Ba 5p. A shell may have gaps between its marks, so its centre is a mean and needn't be a level. Weight in a distant band can pull a mark far out, and the centre too.", "The shares of the highest filled and the lowest empty state are means over any states that are degenerate with them. Those within 0.3 eV can differ, since a flatter band nearby can outweigh that state.", "The empty d shell of Ba is projected on for the shares, and not for the counts.", "The d shell of Ba is wide enough to take in part of the neighbours' states, so its weight in the filled states can be too high.", "These states are calculated without spin–orbit coupling, which would split Ba 5p.", "The remaining notes are on the crystal's structure and ground state.", "The gap in r²SCAN is typically 20 to 30% too narrow, by our tests."], "caution": "Some of these results are doubtful; see the notes after them.", "structure": {"cell": {"a": 6.559, "b": 21.686, "c": 8.434, "beta": 110.11}, "sites": [["Ba", "4e", -0.0434, 0.1088, 0.352], ["P", "4e", 0.3374, 0.0648, 0.8076], ["P", "4e", 0.4169, 0.683, 0.5939], ["P", "4e", 0.4518, 0.6956, 0.9581], ["P", "4e", 0.3555, 0.0342, 0.1522], ["O", "4e", 0.1773, 0.0509, 0.642], ["O", "4e", 0.2191, 0.6582, 0.47], ["O", "4e", 0.2505, 0.6813, -0.0085], ["O", "4e", 0.1763, 0.0369, 0.2183], ["O", "4e", 0.2493, 0.0427, -0.0519], ["O", "4e", 0.3848, 0.7097, 0.7555], ["O", "4e", 0.4457, 0.5721, 0.2862], ["O", "4e", 0.3528, 0.1566, 0.4882], ["O", "4e", 0.384, 0.1362, 0.84], ["O", "4e", 0.4283, 0.5385, 0.656], ["O", "4e", 0.5331, 0.735, 0.5279]], "relaxed_in": "r²SCAN", "starting_structure": "a calculated one from the Materials Project"}, "values": {"filled_shells": {"Ba 5p": {"electrons_per_atom": 5.9, "centre_eV": -9.36, "lower_mark_eV": -9.7, "upper_mark_eV": -7.4}, "P 3p": {"electrons_per_atom": 1.1, "centre_eV": -5.71, "lower_mark_eV": -10.1, "upper_mark_eV": -1.4}, "O 2p": {"electrons_per_atom": 5.0, "centre_eV": -2.84, "lower_mark_eV": -7.5, "upper_mark_eV": -0.4}}, "shares_within_0.3_eV_of_the_valence_band_top_percent": {"O 2p": 96, "P 3p": 1, "Ba 5d": 1, "the rest": 2}, "shares_within_0.3_eV_of_the_conduction_band_bottom_percent": {"O 2p": 5, "Ba 5d": 2, "P 3p": 1, "the rest": 92}, "shares_of_the_highest_filled_state_percent": {"O 2p": 96, "P 3p": 1, "the rest": 2}, "shares_of_the_lowest_empty_state_percent": {"O 2p": 3, "Ba 5d": 2, "P 3p": 1, "the rest": 94}}, "ground_state": {"method": "r²SCAN", "program": "our DFT code", "energy_above_hull_meV_per_atom": 14, "magnetic_order": "none"}, "notes_on_the_results": {"notes": ["What a shell has below the lowest energy that is counted, as in the 2s bands of N, O and F, is left out, so its count can be short. That limit may run through a band here, so the marks and centres of P 3p may depend on it.", "The highest energy at which Ba 5p holds most of the states is −9.15 eV, with no empty range between that and the next filled states.", "The rest of the states lies in shells that aren't named, such as most elements' outer s, or in no orbital, as between the atoms. At the conduction-band bottom it is so large that the named shells are a poor description. Most metals' empty p shells aren't projected on, so their neighbours' counts and shares take in part of that weight.", "The remaining notes are on the crystal's structure and ground state.", "The crystal's relaxation moved far from the starting structure.", "Another structure of this formula, one from the Materials Project in space group P2_1/c too but with its atoms arranged differently, lies 9 meV per atom below the crystal."]}, "run_times": {"this_property": ["Our DFT code, r²SCAN single point with density of states, 2 runs (64 atoms, 48 k-points, 189-point k-mesh for the density of states): 7.1 to 13 min each on 16 vCPUs (Intel Xeon).", "Of these, the runs added for the analysis of the shells (methods run: r²SCAN) used 1.9 vCPU-hours.", "Of these, the runs added for the analysis of the band edges (methods run: r²SCAN) used 3.5 vCPU-hours.", "A calculation may also rest on runs that weren't added for it."]}}